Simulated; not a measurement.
{"material": "HfSe₂ on PtS₂", "family": "stacked monolayers of transition-metal dichalcogenides", "design": {"first": "PtS2", "second": "HfSe2"}, "what": "The band offsets of one monolayer on another. The barrier for an electron is the second sheet's conduction edge less the first's, and for a hole the first's valence edge less the second's. Where a sheet's two faces are of different elements, the one named last faces the other sheet. A polar sheet's free structure may be given either way up. No sheet's stability was tested. Structures are Cartesian, in Å.", "method": "Each free sheet is relaxed in r²SCAN+rVV10 within its structure type, after a rough relaxation in PBEsol. Its band edges against the vacuum are HSE06's, with r²SCAN's shift by spin–orbit coupling. A slightly strained common cell, relaxed in r²SCAN+rVV10, adds the dipole that joining makes. It stands for a twisted or incommensurate stack, on which the spacing and binding depend. The sheets' mixing of states and screening of each other are left out, as are excitons, and an alloy is one ordered cell. All is in VASP, without spin polarisation.", "check_against_measurements": {"summary": "Five measured barriers for electrons, all between dichalcogenides of Mo, W or Pt, were missed by 0.07 eV on average, and the difference between two that share a sheet by 0.13 eV, against 0.29 for predicting no change. Three are differences of excitons' energies that neglect their binding, so are probably too small (Baranowski 2017, Catanzaro 2023, Zhao 2024), one is converted from a valence offset (Li 2021, with Goryca 2019's gaps), and the only one from tunnelling spectra was missed by 0.26 eV (Zhang 2025). No polar sheet, no sheet of Zr, Hf or Pd, and no gap or binding energy was checked.", "properties": {"barrier for electrons": {"bar": "missed, with only five measured junctions and four independent changes, where it asks for six of each (their error in a change was 0.13 eV, against 0.29 for predicting none)", "least_change_taken_as_resolved": "0.3 eV"}}, "failed": {"barrier for holes": "an error in a change of 1.12 eV, against a bar of 0.35 and 1.07 for predicting no change, mostly through three doubtful measurements among nine"}}, "first": {"name": "PtS2", "formula": "PtS2", "structure_type": "octahedra, like CdI₂", "edges_against_the_facing_vacuum_eV": {"r2SCAN": {"valence": -6.638, "conduction": -4.574}, "HSE06": {"valence": -7.033, "conduction": -4.344}, "HSE06_with_spin_orbit_shift": {"valence": -6.944, "conduction": -4.323}}, "edges_in_this_cell's_zone": ["0.49 Å⁻¹ from Γ", "0.46 Å⁻¹ from Γ"], "gap_eV": 2.621, "least_direct_gap_eV": 2.742, "vacuum_rise_from_far_to_facing_side_eV": -0.0, "before_relaxing": {"symbols": ["S", "Pt", "S"], "cell": [[3.4463, 0.0, 0.0], [-1.72315, 2.984583, 0.0], [0.0, 0.0, 16.719636]], "positions": [[-0.0, 1.989722, 7.0], [0.0, 0.0, 8.359818], [1.72315, 0.994861, 9.719636]]}, "relaxed": {"symbols": ["S", "Pt", "S"], "cell": [[3.526141, 0.0, 0.0], [-1.76307, 3.053728, 0.0], [0.0, 0.0, 16.491463]], "positions": [[-0.0, 2.035818, 7.0], [-0.0, 0.0, 8.245732], [1.76307, 1.017909, 9.491463]]}}, "second": {"name": "HfSe2", "formula": "HfSe2", "structure_type": "octahedra, like CdI₂", "edges_against_the_facing_vacuum_eV": {"r2SCAN": {"valence": -5.887, "conduction": -4.928}, "HSE06": {"valence": -6.115, "conduction": -4.794}, "HSE06_with_spin_orbit_shift": {"valence": -5.924, "conduction": -4.792}}, "edges_in_this_cell's_zone": ["Γ", "M"], "gap_eV": 1.132, "least_direct_gap_eV": 2.052, "vacuum_rise_from_far_to_facing_side_eV": -0.0, "before_relaxing": {"symbols": ["Se", "Hf", "Se"], "cell": [[3.861, 0.0, 0.0], [-1.9305, 3.343724, 0.0], [0.0, 0.0, 17.046895]], "positions": [[-0.0, 2.229149, 7.0], [0.0, 0.0, 8.523448], [1.9305, 1.114575, 10.046895]]}, "relaxed": {"symbols": ["Se", "Hf", "Se"], "cell": [[3.752469, 0.0, 0.0], [-1.876235, 3.249734, 0.0], [0.0, 0.0, 17.114778]], "positions": [[-0.0, 2.166489, 7.0], [-0.0, 0.0, 8.557389], [1.876235, 1.083245, 10.114778]]}}, "alignment": "type I, with both carriers lowest in HfSe₂", "barriers_from_first_into_second_eV": {"electron": -0.487, "hole": -1.002}, "stack": {"principal_strains": [[0.0113, 0.0113], [-0.0109, -0.0109]], "spacing_A": 3.373, "rigid_binding_meV_per_A2": 14.43, "rise_of_second_sheet_by_the_dipole_eV": -0.018, "before_relaxing": {"symbols": ["S", "Pt", "S", "S", "Pt", "S", "S", "Pt", "S", "S", "Pt", "S", "S", "Pt", "S", "S", "Pt", "S", "S", "Pt", "S", "S", "Pt", "S", "S", "Pt", "S", "S", "Pt", "S", "S", "Pt", "S", "S", "Pt", "S", "S", "Pt", "S", "Se", "Hf", "Se", "Se", "Hf", "Se", "Se", "Hf", "Se", "Se", "Hf", "Se", "Se", "Hf", "Se", "Se", "Hf", "Se", "Se", "Hf", "Se", "Se", "Hf", "Se", "Se", "Hf", "Se", "Se", "Hf", "Se", "Se", "Hf", "Se", "Se", "Hf", "Se"], "cell": [[12.857099, 0.0, 0.0], [6.428549, 11.134576, 0.0], [0.0, 0.0, 22.945241]], "positions": [[11.373587, 8.850561, 7.0], [9.890076, 10.27807, 8.245732], [9.395572, 8.279557, 9.491463], [14.835114, 7.994055, 7.0], [13.351602, 9.421565, 8.245732], [12.857099, 7.423052, 9.491463], [5.439541, 7.13755, 7.0], [16.813129, 8.565059, 8.245732], [16.318625, 6.566546, 9.491463], [8.901068, 6.281044, 7.0], [7.417557, 7.708553, 8.245732], [6.923053, 5.71004, 9.491463], [12.362595, 5.424538, 7.0], [10.879083, 6.852047, 8.245732], [10.38458, 4.853534, 9.491463], [2.967022, 4.568032, 7.0], [14.34061, 5.995541, 8.245732], [13.846107, 3.997028, 9.491463], [6.428549, 3.711526, 7.0], [4.945038, 5.139035, 8.245732], [4.450534, 3.140522, 9.491463], [9.890076, 2.85502, 7.0], [8.406565, 4.282529, 8.245732], [7.912061, 2.284016, 9.491463], [13.351602, 1.998514, 7.0], [11.868091, 3.426023, 8.245732], [11.373588, 1.42751, 9.491463], [3.95603, 1.142009, 7.0], [2.472519, 2.569518, 8.245732], [1.978015, 0.571005, 9.491463], [7.417557, 0.285503, 7.0], [5.934046, 1.713012, 8.245732], [11.868091, 10.849075, 9.491463], [17.307633, 10.563573, 7.0], [9.395572, 0.856506, 8.245732], [15.329618, 9.992569, 9.491463], [7.91206, 9.707067, 7.0], [0.0, 0.0, 8.245732], [5.934046, 9.136063, 9.491463], [15.309948, 7.593051, 15.945241], [16.381373, 9.448814, 14.387852], [14.238523, 9.448814, 12.830463], [12.095674, 5.737289, 15.945241], [13.167099, 7.593051, 14.387852], [11.024248, 7.593051, 12.830463], [12.095674, 2.025763, 15.945241], [13.167099, 3.881525, 14.387852], [11.024248, 3.881525, 12.830463], [8.881399, 7.593051, 15.945241], [9.952824, 9.448814, 14.387852], [7.809973, 9.448814, 12.830463], [8.881399, 3.881526, 15.945241], [9.952824, 5.737288, 14.387852], [7.809973, 5.737288, 12.830463], [8.881399, 0.17, 15.945241], [9.952824, 2.025763, 14.387852], [7.809974, 2.025763, 12.830463], [5.667124, 5.737289, 15.945241], [6.738549, 7.593051, 14.387852], [4.595699, 7.593051, 12.830463], [5.667124, 2.025763, 15.945241], [6.738549, 3.881525, 14.387852], [4.595699, 3.881525, 12.830463], [12.095674, 9.448814, 15.945241], [6.738549, 0.17, 14.387852], [4.595699, 0.17, 12.830463], [2.45285, 3.881526, 15.945241], [3.524275, 5.737288, 14.387852], [14.238523, 5.737288, 12.830463], [2.45285, 0.17, 15.945241], [3.524275, 2.025763, 14.387852], [1.381424, 2.025763, 12.830463], [5.667124, 9.448814, 15.945241], [0.31, 0.17, 14.387852], [11.024248, 0.17, 12.830463]]}, "relaxed": {"symbols": ["S", "Pt", "S", "S", "Pt", "S", "S", "Pt", "S", "S", "Pt", "S", "S", "Pt", "S", "S", "Pt", "S", "S", "Pt", "S", "S", "Pt", "S", "S", "Pt", "S", "S", "Pt", "S", "S", "Pt", "S", "S", "Pt", "S", "S", "Pt", "S", "Se", "Hf", "Se", "Se", "Hf", "Se", "Se", "Hf", "Se", "Se", "Hf", "Se", "Se", "Hf", "Se", "Se", "Hf", "Se", "Se", "Hf", "Se", "Se", "Hf", "Se", "Se", "Hf", "Se", "Se", "Hf", "Se", "Se", "Hf", "Se", "Se", "Hf", "Se"], "cell": [[12.857099, 0.0, 0.0], [6.428549, 11.134576, 0.0], [0.0, 0.0, 22.972617]], "positions": [[11.374743, 8.850191, 7.003307], [9.889065, 10.277698, 8.228911], [9.394108, 8.278567, 9.455775], [14.835765, 7.993135, 7.003006], [13.353231, 9.421704, 8.227465], [12.858796, 7.422778, 9.455033], [5.439006, 7.137854, 7.003862], [16.81449, 8.565209, 8.228841], [16.317352, 6.56569, 9.453465], [8.901291, 6.284602, 7.001915], [7.41696, 7.710125, 8.229596], [6.914729, 5.709248, 9.446248], [12.363169, 5.426154, 7.002477], [10.878526, 6.853012, 8.228455], [10.382454, 4.856079, 9.449553], [2.963992, 4.566208, 7.001162], [14.340873, 5.994678, 8.228543], [13.845615, 3.996561, 9.455037], [6.427729, 3.711741, 7.0], [4.943328, 5.139236, 8.2258], [4.450065, 3.134288, 9.443811], [9.891458, 2.85628, 7.002743], [8.406998, 4.284274, 8.224264], [7.913341, 2.287986, 9.438196], [13.35073, 1.996774, 7.003645], [11.868395, 3.426095, 8.227551], [11.376995, 1.433078, 9.452735], [3.954434, 1.14031, 7.00338], [2.470754, 2.568123, 8.227868], [1.979414, 0.567305, 9.455841], [7.420098, 0.284069, 7.001077], [5.933646, 1.711648, 8.223428], [11.871478, 10.846261, 9.447078], [17.310019, 10.563955, 7.003879], [9.397765, 0.856412, 8.225661], [15.334437, 9.995408, 9.450579], [7.91042, 9.70778, 7.004742], [0.000283, -0.00024, 8.232757], [5.931956, 9.137902, 9.457361], [15.310295, 7.592486, 15.971982], [16.381714, 9.448429, 14.396837], [14.234007, 9.447097, 12.823352], [12.095238, 5.737057, 15.972187], [13.167026, 7.59271, 14.397368], [11.024262, 7.592609, 12.818313], [12.095843, 2.024221, 15.972156], [13.167195, 3.881507, 14.39726], [11.026864, 3.877144, 12.824191], [8.881885, 7.593897, 15.972042], [9.952555, 9.448539, 14.396275], [7.810347, 9.449972, 12.816647], [8.882857, 3.881572, 15.972514], [9.953638, 5.738019, 14.397688], [7.81587, 5.737264, 12.827835], [8.881126, 0.168136, 15.972596], [9.953529, 2.025687, 14.397923], [7.80903, 2.022942, 12.835766], [5.66724, 5.738381, 15.972583], [6.738375, 7.593553, 14.395964], [4.598087, 7.59479, 12.818966], [5.665916, 2.02564, 15.972617], [6.73843, 3.881895, 14.399125], [4.597211, 3.887402, 12.830493], [12.095221, 9.448642, 15.972161], [6.738673, 0.169195, 14.398524], [4.590594, 0.173321, 12.826744], [2.452376, 3.881821, 15.972039], [3.523883, 5.737927, 14.397496], [14.23898, 5.738582, 12.818539], [2.450665, 0.169772, 15.972246], [3.523443, 2.025652, 14.397618], [1.380485, 2.02767, 12.818433], [5.668233, 9.44854, 15.971912], [0.310291, 0.169992, 14.394994], [11.022729, 0.165376, 12.821139]]}}, "run_times": ["r²SCAN+rVV10 relaxation of a free sheet in VASP, on 9×9 k-points, 2 runs (3 atoms): 196 to 416 s each on 16 vCPUs (AMD EPYC, Intel Xeon).", "r²SCAN and HSE06 bands of a free sheet in VASP, on 18×18 k-points (3 atoms): 285 s on 16 vCPUs (AMD EPYC).", "r²SCAN bands of a free sheet with spin–orbit coupling in VASP, on 36×36 k-points (3 atoms): 313 s on 16 vCPUs (AMD EPYC).", "r²SCAN and HSE06 bands of a free sheet in VASP, on 12×12 k-points (3 atoms): 106 s on 16 vCPUs (Intel Xeon).", "r²SCAN bands of a free sheet with spin–orbit coupling in VASP, on 24×24 k-points (3 atoms): 241 s on 16 vCPUs (AMD EPYC).", "r²SCAN+rVV10 search for the stack's spacing in VASP, on 2×2 k-points (75 atoms): 431 s on 60 vCPUs (Intel Xeon).", "r²SCAN+rVV10 relaxation of the stack in VASP, on 2×2 k-points (75 atoms): 758 s on 60 vCPUs (Intel Xeon).", "r²SCAN+rVV10 energy and dipole of the stack in VASP, on 2×2 k-points (75 atoms): 566 s on 60 vCPUs (Intel Xeon).", "r²SCAN+rVV10 energy and dipole of the stack's lower sheet in VASP, on 2×2 k-points (39 atoms): 180 s on 60 vCPUs (Intel Xeon).", "r²SCAN+rVV10 energy and dipole of the stack's upper sheet in VASP, on 2×2 k-points (36 atoms): 281 s on 60 vCPUs (Intel Xeon)."]}